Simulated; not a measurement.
{"material": "amorphous Si₇₈La₁₆B₆ oxynitride with 44% N", "nominal_atomic_percent": {"B": 2.35, "La": 6.28, "N": 26.74, "O": 34.03, "Si": 30.6}, "how_its_cells_were_made": "The learned potential PET-MAD-S 1.6 cooled 6 melts of about 99 atoms (starting temperature 4000 to 4300 K) at 110 to 120 K/ps, with its pressure corrected to DFT's, to 45% of their starting temperature, and then to 300 K in a few ps. VASP, in r²SCAN+rVV10 without spin, then relaxed each glass's atoms and volume at 0 K. Springs kept the hot anions from pairing. So fast a quench leaves more disorder than a real glass has, and the composition may really crystallise or unmix.", "cell": "Number 6 of 6. One cell's values scatter about the glass's.", "atoms_in_the_cell": {"B": 2, "La": 6, "N": 26, "O": 33, "Si": 30}, "structure": {"method": "A learned potential's quench, last relaxed in r²SCAN+rVV10 by our DFT code.", "cubic_cell_side_angstrom": 10.632, "positions_angstrom": {"B": [[4.88, 2.19, 7.09], [10.09, 9.67, 8.76]], "La": [[6.43, 2.99, 0.14], [4.87, 8.39, 8.09], [1.3, 0.64, 7.32], [5.2, 7.69, 1.25], [10.25, 6.76, 4.64], [5.15, 9.77, 4.39]], "N": [[2.65, 2.79, 4.42], [4.23, 1.9, 10.32], [7.94, 1.02, 10.02], [3.04, 5.05, 6.29], [3.65, 4.52, 9.04], [5.52, 3.49, 7.05], [8.89, 4.5, 6.77], [4.63, 5.23, 0.83], [3.75, 0.51, 3.11], [8.99, 5.24, 3.05], [7.13, 9.53, 2.86], [2.97, 9.99, 8.92], [4.98, 3.09, 2.76], [3.48, 2.38, 7.63], [3.44, 5.42, 3.47], [3.49, 8.38, 3.02], [1.12, 6.71, 2.6], [7.78, 10.26, 5.58], [6.8, 1.29, 4.17], [7.84, 2.34, 6.65], [9.98, 9.9, 7.38], [10.07, 6.45, 0.43], [3.62, 7.34, 10.04], [0.47, 6.36, 6.95], [6.99, 8.98, 0.12], [3.52, 9.8, 0.72]], "O": [[10.2, 2.73, 3.55], [0.02, 0.07, 9.54], [0.14, 4.1, 1.47], [9.43, 0.31, 3.3], [1.95, 5.3, 0.35], [7.59, 6.97, 4.34], [0.18, 2.6, 6.21], [5.47, 10.49, 9.36], [0.98, 4.47, 4.64], [1.29, 10.13, 2.49], [10.63, 9.03, 4.58], [1.22, 8.45, 0.12], [2.06, 7.07, 4.98], [2.23, 2.46, 1.81], [10.35, 4.7, 9.06], [5.74, 8.05, 5.93], [1.7, 2.73, 9.88], [2.98, 7.63, 7.3], [9.9, 2.18, 8.44], [6.6, 5.69, 6.53], [5.44, 1.02, 6.54], [6.08, 5.56, 2.86], [8.09, 4.48, 10.61], [7.6, 7.18, 1.76], [9.68, 8.56, 9.41], [7.36, 9.61, 8.1], [6.89, 3.9, 4.71], [0.94, 0.91, 4.7], [7.81, 2.98, 2.35], [9.51, 8.96, 1.38], [8.66, 6.32, 8.69], [8.34, 7.78, 6.5], [10.3, 1.95, 0.54]], "Si": [[9.4, 2.89, 7.03], [7.13, 4.06, 6.37], [9.58, 1.33, 9.82], [9.36, 3.72, 2.61], [8.48, 9.37, 6.88], [2.63, 4.49, 4.69], [2.67, 8.79, 10.16], [3.42, 5.65, 10.34], [9.84, 5.6, 7.73], [7.6, 6.09, 2.96], [0.72, 5.77, 1.31], [7.89, 8.81, 1.52], [7.02, 1.14, 5.9], [3.93, 4.15, 7.39], [9.19, 5.46, 9.98], [3.26, 2.84, 9.35], [7.96, 10.61, 3.84], [6.58, 2.84, 3.52], [7.1, 10.23, 9.64], [0.83, 2.68, 4.63], [2.09, 6.53, 6.57], [2.9, 9.89, 2.34], [4.67, 4.8, 2.45], [1.05, 2.79, 0.75], [0.27, 10.35, 3.76], [3.41, 2.14, 3.01], [2.56, 6.98, 3.41], [7.01, 7.07, 5.84], [4.01, 0.25, 10.05], [10.28, 8.12, 0.22]]}}, "density": {"method": "The volume that VASP's r²SCAN+rVV10 gave after the learned potential's quench.", "known_error": "It was 4% from the measured density (root mean square) in 45 oxide glasses and dense films.", "g_per_cm3": 3.58}, "thermal_conductivity": {"method": "Calculated by the harmonic theory of Allen and Feldman, in r²SCAN+rVV10 without spin, by our plane-wave PAW DFT code. That relaxed the cell's atoms again at its volume, to 0.003 eV/Å, and found its force constants by perturbation theory, at 500 eV and Γ. They were interpolated to 4×4×4 wavevectors, with the long-ranged forces of the Born charges. A mode's diffusivity sums its couplings to the others by the heat flux, and we gave that sum's delta function a Gaussian's standard deviation of 1.6 meV, which is four spacings of the lower half of the modes. The modes have Bose–Einstein statistics, and the structure is frozen at every temperature. Anharmonicity, the long free paths of sound waves, any electrons' heat and a film's interfaces are left out.", "known_error": "It usually reads low, and it failed its check on films. For about 55 bulk oxide glasses at room temperature, it gave a median 0.8 of the measured value, and 0.65 to 1.1 for eight in ten. About a quarter of those were measured as diffusivities, which we multiplied by our own heat capacities. For 19 oxide and nitride films the median was 0.8 too, but that range was 0.5 to 1.6, and it predicted the changes between one laboratory's films no better than assuming none. In–Zn and In–Ga–Zn oxides read 0.45 to 0.75, and no oxide of Hf or Zr could be checked. Other temperatures are nearly unchecked, and the cold values can be much lower still, as Si₃N₄'s was at 100 K.", "at_300_k_w_per_m_k": 0.959, "along_x_y_and_z_at_300_k_w_per_m_k": [0.899, 0.995, 0.984], "by_temperature_w_per_m_k": {"100 K": 0.384, "150 K": 0.593, "200 K": 0.752, "250 K": 0.87, "300 K": 0.959, "400 K": 1.08, "500 K": 1.15, "600 K": 1.2}}, "dielectric_response": {"method": "Perturbation theory in r²SCAN+rVV10 by our DFT code, on a shifted 2×2×2 mesh, with the ions' part from the harmonic modes at Γ. One soft mode can dominate that part in a cell.", "known_error": "These weren't themselves checked against measurements. In 356 oxide cells both constants were a median 2% above those of a method in VASP, whose static constant erred by about 25% against measured oxides. That one was 1.6 to 1.8 times too high for five of nine films with much La or Zr, and only 0.4 to 0.6 of the four highest measured constants, those of Nb₂O₅, SrTa₂O₆, LaLuO₃ and a bismuth borate.", "electronic_dielectric_constant": 3.48, "static_dielectric_constant": 9.23, "mean_born_charges_e": {"B": 1.87, "La": 3.91, "N": -2.35, "O": -1.99, "Si": 3.33}}, "run_times": ["r²SCAN+rVV10 relaxation, perturbation theory with a field and Allen–Feldman sums in our DFT code (97 atoms): 390 s on 16 vCPUs (AMD EPYC)."]}